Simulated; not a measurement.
{"formula": "RbInO", "space_group": "C2/m", "property": "orbital make-up of the electronic states", "method": {"name": "r²SCAN+rVV10, with Löwdin's projections of the states", "program": "our DFT code", "known_error": "In our tests on 61 crystals, our DFT code and VASP agreed within 0.05 eV on a centre and 1 point on a share nine times in ten, but another choice of orbitals often changes a share by 10 to 60% of itself, and typically moves a centre by 0.1 eV, or by 0.3 for an early metal's d and 0.7 for a metal's p."}, "notes": ["Our DFT code projects the states on free atoms' orbitals, made orthogonal by Löwdin's method, and our own script averages over energy, so counts and shares are approximate.", "A shell's centre is the mean energy of the middle 80% of its filled states, over all its element's atoms, and its marks are the means around their 10% and 90% points. Its count includes its share of the bonds, so a formally empty shell has one too.", "What a shell has below the lowest energy that is counted, as in the 2s bands of N, O and F, is left out, so its count can be short.", "Energies are from the valence-band top, and states are counted down to −12 eV, or −17 for Rb 4p and In 5s. A shell may have gaps between its marks, so its centre is a mean and needn't be a level. Weight in a distant band can pull a mark far out, and the centre too.", "The shares of the highest filled and the lowest empty state are means over any states that are degenerate with them. Those within 0.3 eV can differ, since a flatter band nearby can outweigh that state.", "The rest of the states lies in shells that aren't named, such as most elements' outer s, or in no orbital, as between the atoms. At the lowest empty state it is so large that the named shells are a poor description. Most metals' empty p shells aren't projected on, so their neighbours' counts and shares take in part of that weight.", "These states are calculated without spin–orbit coupling, which would split In 5p and Rb 4p.", "The remaining notes are on the crystal's structure and ground state.", "The gap of an oxide of Zn, Cd, In or tetravalent Sn in r²SCAN+rVV10 is often half the real one."], "structure": {"cell": {"a": 13.626, "b": 3.505, "c": 6.39, "beta": 106.61}, "sites": [["Rb", "4i", 0.117, 0, 0.339], ["In", "4i", 0.3494, 0, 0.1455], ["O", "4i", 0.249, 0, 0.8063]], "relaxed_in": "r²SCAN+rVV10", "starting_structure": "a calculated one, made by putting other elements into a structure from the Materials Project or the Crystallography Open Database and relaxing it with the learned potential PET-OMat"}, "values": {"filled_shells": {"Rb 4p": {"electrons_per_atom": 5.9, "centre_eV": -11.96, "lower_mark_eV": -12.4, "upper_mark_eV": -11.7}, "In 5s": {"electrons_per_atom": 1.3, "centre_eV": -3.75, "lower_mark_eV": -5.7, "upper_mark_eV": -0.5}, "In 5p": {"electrons_per_atom": 1.2, "centre_eV": -2.35, "lower_mark_eV": -4.8, "upper_mark_eV": -0.5}, "O 2p": {"electrons_per_atom": 5.0, "centre_eV": -3.48, "lower_mark_eV": -5.6, "upper_mark_eV": -1.7}}, "shares_within_0.3_eV_of_the_valence_band_top_percent": {"In 5s": 42, "In 5p": 30, "O 2p": 24, "the rest": 4}, "shares_within_0.3_eV_of_the_conduction_band_bottom_percent": {"In 5p": 53, "O 2p": 7, "In 5s": 3, "the rest": 38}, "shares_of_the_highest_filled_state_percent": {"In 5s": 47, "In 5p": 27, "O 2p": 23, "the rest": 3}, "shares_of_the_lowest_empty_state_percent": {"In 5p": 51, "O 2p": 6, "In 5s": 2, "the rest": 41}}, "ground_state": {"method": "r²SCAN+rVV10", "program": "our DFT code", "energy_above_hull_meV_per_atom": 19, "magnetic_order": "none"}, "notes_on_the_results": {"notes": ["The highest energy at which Rb 4p holds most of the states is −11.45 eV, and the next band begins 5.40 eV above that."]}, "run_times": {"this_property": ["Our DFT code, r²SCAN+rVV10 single point with density of states (6 atoms, 405 k-points, 2,304-point k-mesh for the density of states): 24 s on 16 vCPUs (Intel Xeon)."]}}